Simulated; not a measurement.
{"formula": "Y2N", "space_group": "R-3m", "property": "optical response and colour of a metal", "method": {"name": "r²SCAN+rVV10", "program": "dft", "known_error": "In our tests on 21 metals, its reflectance near 633 nm missed the measured one by 4 percentage points in the median, but by 19 to 28 in copper, TiN and AuAl₂, and in an earlier test by 38 in VN."}, "notes": ["The spectrum is that of independent particles, without local fields or spin–orbit coupling. The free electrons' damping isn't calculated, but taken as 0.1 eV. The transitions between bands are smeared by 0.1 eV, and their lifetimes, which would smooth peaks and dips, are left out.", "A reflectance is a flat surface's at normal incidence, and the colour is that of its mirror reflection in daylight. They and ε are means over polarisations. The film is free-standing and has that mean ε, and the sunlight is AM1.5G. The sphere is far smaller than the wavelength, and a value for a range is a mean over photon energy. The dip is the lowest clear local minimum from 390 to 750 nm, and its place is only rough.", "These are the figures of the magnetic order that is given, and can change much with that order. The plasma energy and colour can be far off if the moments are false. Local fields would change ε most for light polarised perpendicular to its layers.", "The lowest plasmon is taken as the first energy at which ε₁ rises through zero with an ε₂ under 2, or under 5 if that zero is sharp. The strongest peak of energy loss can lie far higher. Over 8 eV ε₁ often grazes zero, so the plasmon can be many eV wide, and another zero could have counted. Its energy hasn't been tested against measurement."], "caution": "The crystal's structure or ground state is in some doubt; see the notes after the results.", "values": {"unscreened_plasma_energy_of_free_electrons_eV": 2.39, "least_unscreened_plasma_energy_over_polarisations_eV": 0.41, "polarisation_of_plasmon_and_onset": "across c", "lowest_plasmon_eV": 11.77, "interband_onset_eV": null, "reflectance_percent": {"450 nm": 22, "550 nm": 39, "633 nm": 46, "650 nm": 47}, "permittivity_at_633_nm": {"ε1": 1.4, "ε2": 7.4}, "dip_in_reflectance": {"wavelength_nm": 450, "reflectance_percent": 22}, "interband_ε2": {"0.5 eV": 23, "0.75 eV": 29, "1 eV": 18, "1.25 eV": 14, "1.5 eV": 13, "2 eV": 7.5, "3 eV": 4.9, "5 eV": 4.9}, "colour_CIELAB": {"L*": 68, "a*": 1, "b*": 22, "C*": 22}, "sunlight_absorbed_by_an_opaque_piece_percent": 56, "daylight_through_a_10_nm_film_percent": 51, "width_of_hyperbolic_range_eV": 0.0, "absorption_of_a_small_sphere_in_water_um2_per_um3": {"400 to 700 nm": 26, "700 to 1350 nm": 8.6}, "mean_interband_ε2_from_800_to_2500_nm": 19}, "structure": {"cell": {"a": 3.509, "c": 17.685}, "sites": [["Y", "6c", 0, 0, 0.2585], ["N", "3a", 0, 0, 0]], "relaxed_in": "r²SCAN+rVV10", "starting_structure": "a calculated one from the Alexandria database"}, "ground_state": {"method": "r²SCAN+rVV10", "program": "dft", "energy_above_hull_meV_per_atom": 81, "magnetic_order": "antiferromagnetic"}, "notes_on_the_results": {"notes": ["The free electrons' plasma energy is 2.39 eV (2.9 across c and 0.4 along c). The plasmon is given for light polarised across c, where the crystal conducts best. That polarisation's ε₁ first rises through zero at 2.47 eV, but with an ε₂ of 3.2 that is too damped to count as a plasmon. With such a loss a zero counts only if its width is under a fifth of its energy, and this one's width is 0.96 eV. The lowest zero that is sharp, or has little loss, is the plasmon at 11.77 eV. By axis, the lowest plasmons are: none under 8 eV (a zero at 2.47 eV is too damped) across c and 7.99 eV (a zero at 0.89 eV is too damped) along c.", "Up to 8 eV, the mean ε₂ of the transitions between bands has a local peak of 6.5 at 5.9 eV. For light polarised across c, the ε₂ of the transitions between bands is already over 1 at 0.3 eV, the lowest energy that is looked at, so no onset is given. A clear window, in which it stays under 1 just above the plasmon, is looked for only where the plasmon lies under 5 eV.", "At 633 nm, by axis, ε is −3.2 + 5.7i across c and 11 + 11i along c. Depending on the polarisation, it reflects 49% across c and 38% along c, a contrast of 11 points.", "Between 0.5 and 5 eV, a small sphere of it in water absorbs with its most prominent peak at 2.31 eV, where its cross-section for each volume is 34 μm² per μm³ and ε is −1.0 + 3.9i for the polarisation that absorbs most. By 5 eV that cross-section has risen further, to 43. The sphere's plasmon needs ε₁ near −3.5 and a small ε₂.", "From 0.90 eV to 2.46 eV, ε₁ is negative for one polarisation and positive for another, and that is the widest of several such stretches. But to count as hyperbolic it has to be larger in size than ε₂ in both, and no such range is 0.05 eV wide. Within that stretch it comes nearest at 1.80 eV, where ε is −5.5 + 7.4i across c and 9.2 + 7.8i along c.", "The remaining notes are on the crystal's structure and ground state.", "Only some starts reach its moments, and DFT often gives such a metal moments that the real one lacks, so this one's may not be real."]}, "run_times": {"this_property": ["r²SCAN+rVV10 single point with independent-particle optics (6 atoms, 2,000 k-points, 57 empty bands, spin-polarised): 16 min on 16 vCPUs (AMD EPYC)."]}}